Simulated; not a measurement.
{"title": "First ligand exchange, on hydroxylated α-Al₂O₃(1-102), with 4.1 terminal OH and 4.1 bridging OH per nm²: TiCl₄ binds at O–H and loses Cl as HCl", "sort": "first ligand exchange", "process": "Steps of this sort occur in a precursor's half-cycle of atomic layer deposition. These molecules and this surface are one of many combinations that were calculated for comparison, and need not be a working process.", "equation": "O–H* + TiCl₄ → O–TiCl₃* + HCl", "notation": "A star marks what is bound to the surface.", "surface": "hydroxylated α-Al₂O₃(1-102), with 4.1 terminal OH and 4.1 bridging OH per nm²", "molecules": ["TiCl₄, titanium tetrachloride", "HCl, hydrogen chloride"], "series": [{"series": "on several surfaces: TiCl₄ binds at X–H and loses Cl as HCl", "what_changes": "the surface", "here": "hydroxylated α-Al₂O₃(1-102), with 4.1 terminal OH and 4.1 bridging OH per nm²"}, {"series": "on hydroxylated α-Al₂O₃(1-102), with 4.1 terminal OH and 4.1 bridging OH per nm²: MCl₄ binds at O–H and loses Cl as HCl", "what_changes": "the central atom M", "here": "Ti"}, {"series": "on hydroxylated α-Al₂O₃(1-102), with 4.1 terminal OH and 4.1 bridging OH per nm²: TiL₄ binds at O–H and loses L as HL", "what_changes": "the ligand L", "here": "Cl"}], "method": {"slab": "The slab was cut from the bulk crystal, with 3 layers of five planes, of which the lowest is held. Water was split on it, at places that were sought with the learned potential PET-MAD and ranked in r²SCAN+rVV10. Its back has the same ending, which is held too. The cell has r²SCAN+rVV10's own lattice constants. For this record DFT relaxed all but the 65 held atoms of the slab's 180 (Al₆₀H₂₀O₁₀₀), in a periodic cell of 10.80 by 11.29 Å at 87° (1.22 nm²) that is 30 Å high. Any DFT that went into making the slab beforehand, as for its lattice constants, was done in our DFT code, another plane-wave PAW code.", "dft": "Plane-wave PAW DFT in VASP 6.6.1, with a cutoff of 500 eV, the Γ point alone, Gaussian smearing of 0.01 eV and a dipole correction. Each gas is one molecule in a box, at the same cutoff. The PAW datasets are VASP's Al, Cl_h, H_GW, O_GW_new and Ti_sv_GW, whose projectors are applied in real space on slabs. Structures were converged on r²SCAN+rVV10's own forces, to 0.03 eV/Å unless a doubt says otherwise, by our optimiser, in which a learned potential only chooses the next point. Each energy is then a single point from a fresh start, with its total moment held at a whole number. Where a closed shell on a slab had orbitals that polarise easily, or a narrow gap, a start with opposed moments was tried too, and a triplet if that won, if the gap was narrow or, in r²SCAN+rVV10, if one atom had filled and empty levels close together. A molecule with a small gap was tried at other total moments. Other methods began from r²SCAN+rVV10's moments, and on a slab kept an open shell's total. The lowest state is given, and that search can miss a lower one. The values in HSE06-D3(BJ), rev-vdW-DF2 and RPBE are such single points on r²SCAN+rVV10's structures, and not those methods' own minima or saddles. RPBE has no dispersion term, so can put a state that dispersion binds, as it does a large adsorbed molecule, far too high. Short launches in RPBE start each run, seed its spins, and print the charges of r²SCAN+rVV10's orbitals, which they then hold still. Their energies and forces, of which VASP can warn, aren't used.", "search": "Paths were searched with the potential PET-MAD (PET-MAD-S 1.6, learned from r²SCAN without spin), with D3(BJ) added. From 28 choices of reacting atoms it relaxed 219 poses with the bonds half made, tried to climb from 35 of them to saddles, and drove the bonds from 20 other starts, and found 3 paths, repeats included. The choices were of these sorts: at an OH bonded to one Al, with that group's own hydrogen; at an OH bonded to three Al, with that group's own hydrogen; at an OH bonded to three Al, with the proton of a neighbour, an OH bonded to one Al; at an OH bonded to one Al, with the proton of a neighbour, an OH bonded to three Al; at an OH bonded to three Al, with that group's own hydrogen, from a start that also touches an OH bonded to one Al; at an OH bonded to one Al, with that group's own hydrogen, from a start that also touches an OH bonded to three Al; at an OH bonded to three Al, with that group's own hydrogen, from a start that also touches an O atom bonded to three Al. A second learned potential made 156 further searches for saddles and relaxed 200 poses of the adsorbed gas. 3 of the lowest paths were then tried in DFT. The record gives one that runs downhill from the gas if there is one, and otherwise the lowest, preferring those without side reactions. A lower path, or another reaction altogether, may exist. Any barrier between the gas and the path's start wasn't searched for in DFT.", "zero_point_terms": "They are harmonic, from the vibrations of 13 atoms at and around the reacting bonds, with all the others held. Each is for r²SCAN+rVV10's own states, and needn't suit a method whose value is between others. DFT's are from central differences of 0.03 Å, which soften the turning of an X–H, so that a free H₂'s or HF's reads up to about 200i cm⁻¹. "}, "known_errors": ["This sort of step missed our check against measurements. Against 4 measured apparent activation energies, of silanes with silica's OH and of water with Al–CH₃, with zero-point terms added, r²SCAN+rVV10 was off by 0.27 eV on average (31% of their mean size), and too low in 2. On the same structures the error was 0.26 eV (30%) in HSE06-D3(BJ), 0.28 eV (33%) in rev-vdW-DF2, 0.48 eV (56%) in RPBE. Of 5 differences over 0.3 eV between those cases, r²SCAN+rVV10 had the right sign in 3, and was off by 0.45 eV (55%) on average. One reference was measured in supercritical CO₂, and one is our slope through two measured rates. No barrier of a metal precursor, or on a nitride, was checked. As a rough test of energies, one molecule's ligand exchanges in r²SCAN+rVV10 released this share of a whole cycle's measured heat, which includes the film's condensation: 72% for Al₂O₃. These checks, and any counts of repeated searches, are from calculations in our DFT code, another code. On our DFT code's structures for 81 cases, VASP's barriers and energies differed from that code's by a mean 0.016 eV in r²SCAN+rVV10 (1.4% of their mean size), by 0.009 eV or less in HSE06-D3(BJ) and RPBE (under 1%), and by 0.031 eV in rev-vdW-DF2 (3%). In the 38 quickest of 64 cases that were repeated whole, r²SCAN+rVV10's values differed by a median 0.013 eV (1%). But three of those searches ended with another path or site, and had values up to fourfold, or 1.5 eV, apart.", "In 97 random steps of this kind, searched with one potential, a second search with twice the tries found a path more than 0.1 eV lower, or one with no barrier, in 16, where barriers averaged 0.9 eV. Three slower ones hadn't ended, and neither search can find a mechanism that wasn't among its routes.", "In our DFT code, a finer k-mesh moved barriers and reaction energies by under 0.01 eV on average (under 1%), and by 0.17 eV at most.", "Energies are electronic ones, extrapolated to no smearing, with no zero-point, thermal or entropy terms and no spin–orbit coupling. They hold for this slab and coverage, and the slab's size wasn't varied for this case."], "doubts": ["Some of these results are doubtful; see the notes after them."], "reacting_bonds": {"site_and_mechanism": "at an OH bonded to one Al, with the proton of a neighbour, an OH bonded to three Al", "bonds_to_form": ["H170–Cl183", "Ti181–O172"], "bonds_to_break": ["O162–H170"], "bonds_free_to_break_or_stay": ["Ti181–Cl183"]}, "outcome": "No saddle was found, and the barrier is unknown. A rough scan of the bonds' lengths rose 1.36 eV above both the path's start and the products apart.", "values": [{"quantity": "barrier", "definition": "No saddle was found, in r²SCAN+rVV10. The other methods didn't test that.", "eV": null}, {"quantity": "adsorption energy", "definition": "The energy of the path's start less that of the reactants apart. It's negative where the gas binds, before it reacts. Places near the reacting sites were searched, and DFT also began from the lowest pose of a separate search over the whole face.", "eV": {"r²SCAN+rVV10": -1.69, "HSE06-D3(BJ)": -1.88, "rev-vdW-DF2": -1.41, "RPBE": -0.1}, "agreement": "The slab's 3 methods with dispersion agree on the sign, and span 0.47 eV, or 28% of r²SCAN+rVV10's value. RPBE, without dispersion, has the same sign as r²SCAN+rVV10.", "zero_point_term_to_add_eV": {"r²SCAN+rVV10": 0.06}}, {"quantity": "reaction energy", "definition": "The energy of the products apart less that of the reactants apart. It's negative where the step releases energy. The surface after was relaxed from this path's end, and may not be in its lowest form.", "eV": {"r²SCAN+rVV10": -1.73, "HSE06-D3(BJ)": -2.04, "rev-vdW-DF2": -1.41, "RPBE": -0.1}, "agreement": "The slab's 3 methods with dispersion agree on the sign, and span 0.63 eV, or 36% of r²SCAN+rVV10's value. RPBE, without dispersion, has the same sign as r²SCAN+rVV10.", "zero_point_term_to_add_eV": {"r²SCAN+rVV10": -0.08}}], "notes": ["A separate search over sites and conformers found no product of this equation alone that lies more than 0.05 eV below this path's.", "HSE06-D3(BJ)'s exact exchange is on VASP's coarser grid (PRECFOCK = Fast). "], "states": {"about": "All of these are r²SCAN+rVV10's, unless a key names another method. An atom's number is its place in the cell, and a bonded neighbour is any atom within about 1.3 times the sum of the covalent radii, which at a saddle can be a mere contact. Energies count from the surface before the step, with any arriving gas far away. Stiff vibrations are the harmonic ones above 1300 cm⁻¹, of the atoms around the reacting bonds alone. A slab's gap and edges are those of the whole thin slab at its k-points, surface states and underside included, so they aren't the material's own. Where a molecule has no bound empty level, its LUMO is a state of its box. The dipole is the whole cell's, and is positive where its positive end is on top. Bader's charges are from VASP's smooth valence density, in basins that critic2 found, and in tests lay up to 0.23 e from those of our DFT code (about 6% of Si's, and 10% of H's). ", "in_order": [{"state": "the surface before the step", "is": "a minimum", "lengths_Å": {"O162–H170": 1.01}, "stiff_vibrations_per_cm": [2852, 3856], "bonded_neighbours_Å": {"O162": "H170 1.01, Al151 1.90, Al148 1.93, Al130 2.05", "H170": "O162 1.01", "O172": "H177 0.96, Al154 1.79"}, "bader_charges_e": {"O162": -1.56, "H170": 0.68, "O172": -1.42}, "gap_eV": {"r²SCAN+rVV10": 5.19, "HSE06-D3(BJ)": 6.15}, "band_edges_from_the_vacuum_eV": {"r²SCAN+rVV10": {"highest_filled": -6.54, "lowest_empty": -1.35}, "HSE06-D3(BJ)": {"highest_filled": -7.38, "lowest_empty": -1.23}}, "dipole_e_Å": 0.0}, {"state": "the arriving gas", "is": "a molecule of TiCl₄", "lengths_Å": {"Ti181–Cl183": 2.17}, "bonded_neighbours_Å": {"Ti181": "Cl185 2.17, Cl184 2.17, Cl182 2.17, Cl183 2.17", "Cl183": "Ti181 2.17"}, "bader_charges_e": {"Ti181": 2.01, "Cl183": -0.5}, "homo_lumo_gap_eV": {"r²SCAN+rVV10": 4.08, "HSE06-D3(BJ)": 5.12}}, {"state": "the path's start", "is": "a minimum", "energy_eV": -1.69, "lengths_Å": {"H170–Cl183": 2.66, "Ti181–O172": 1.97, "O162–H170": 0.97, "Ti181–Cl183": 2.45}, "stiff_vibrations_per_cm": [3580, 3671], "bonded_neighbours_Å": {"O162": "H170 0.97, Al151 1.89, Al148 1.97, Al130 2.01", "H170": "O162 0.97", "O172": "H177 0.98, Al154 1.91, Ti181 1.97", "Ti181": "O172 1.97, Cl182 2.18, Cl185 2.20, Cl184 2.25, Cl183 2.45", "Cl183": "Al148 2.39, Ti181 2.45"}, "bader_charges_e": {"O162": -1.53, "H170": 0.67, "O172": -1.38, "Ti181": 2.1, "Cl183": -0.71, "sum over the atoms from the gas": -0.16}, "gap_eV": {"r²SCAN+rVV10": 2.34, "HSE06-D3(BJ)": 3.63}, "dipole_e_Å": -0.42, "other_bonds_since_the_reactants": "Al148–Cl183 formed"}, {"state": "the path's end", "is": "no minimum, but the point to which the atoms were dragged", "energy_eV": -0.32, "lengths_Å": {"H170–Cl183": 1.51, "Ti181–O172": 1.9, "O162–H170": 1.36, "Ti181–Cl183": 2.67}, "other_bonds_since_the_reactants": "Al148–Cl183 formed"}, {"state": "the surface after the step", "is": "a minimum", "lengths_Å": {"Ti181–O172": 1.7}, "stiff_vibrations_per_cm": [3502], "bonded_neighbours_Å": {"O162": "Al151 1.91, Al148 2.02, Al130 2.04, Ti181 1.93", "O172": "Ti181 1.70, Al154 1.81", "Ti181": "O172 1.70, O162 1.93, Cl184 2.25, Cl185 2.43, Cl182 2.52"}, "bader_charges_e": {"O162": -1.5, "O172": -1.14, "Ti181": 2.15}, "gap_eV": {"r²SCAN+rVV10": 2.94, "HSE06-D3(BJ)": 4.34}, "band_edges_from_the_vacuum_eV": {"r²SCAN+rVV10": {"highest_filled": -7.26, "lowest_empty": -4.32}, "HSE06-D3(BJ)": {"highest_filled": -8.07, "lowest_empty": -3.73}}, "dipole_e_Å": -0.61, "other_bonds_since_the_reactants": "Al146–Cl182, Al148–Cl185, O160–H177 and O162–Ti181 formed, and O172–H177 parted"}, {"state": "the leaving gas", "is": "a molecule of HCl", "lengths_Å": {"H170–Cl183": 1.28}, "stiff_vibrations_per_cm": [2969], "bonded_neighbours_Å": {"H170": "Cl183 1.28", "Cl183": "H170 1.28"}, "bader_charges_e": {"H170": 0.28, "Cl183": -0.28}, "homo_lumo_gap_eV": {"r²SCAN+rVV10": 7.79, "HSE06-D3(BJ)": 8.31}}]}, "structures": {"about": "Positions in Å of the reacting groups and the atoms that hold them, with the vacuum along +z. The slab is periodic in its plane, so two bonded atoms may be printed a cell apart. The minima and saddles are r²SCAN+rVV10's.", "the path's start": "Al130 8.74 1.26 15.38; Al146 7.30 -1.25 16.65; Al148 9.78 3.26 16.84; Al151 6.40 2.05 16.95; Al154 10.71 -0.24 16.83; O162 8.28 2.03 17.19; H170 8.51 1.43 17.92; O172 10.12 0.05 18.63; H177 9.99 -0.89 18.85; Ti181 11.14 0.82 20.14; Cl182 10.05 1.30 21.97; Cl183 10.35 2.91 19.14; Cl184 11.64 -1.31 20.68; Cl185 13.20 1.58 20.24", "the surface after the step": "Al130 8.75 1.25 15.40; Al146 7.32 -1.25 16.86; Al148 9.77 3.27 16.84; Al151 6.43 2.04 16.93; Al154 10.73 -0.14 16.85; O162 8.31 1.94 17.27; O172 10.30 0.26 18.56; H177 10.00 -2.27 17.99; Ti181 8.88 1.12 18.92; Cl182 7.92 -1.20 19.07; Cl184 8.11 1.44 21.01; Cl185 10.23 3.13 19.12"}, "notes_on_the_results": {"doubts": ["Off the path, the search met a minimum at -2.63 eV in r²SCAN+rVV10, in which bonds have already changed (H170–O172 formed, and O162–H170 parted). So there may be an easier way, and no value counts from it.", "By the surface after the step, O172–H177 parted too. The equation doesn't show that, and the energies include it.", "Another proposed path, which might be lower, came to nothing in DFT. It reacted in another way first."]}, "run_times": ["search for the step's paths with the learned potential PET-MAD and D3(BJ) (185 atoms): 6,283 s on 16 vCPUs (Intel Xeon).", "first guesses at the step's saddles with the learned potential PET-MAD and D3(BJ) (185 atoms): 855 s on 16 vCPUs (AMD EPYC).", "searches for saddles and their ends with a learned potential, and not DFT, 3 runs (185 atoms): 23 to 612 s each on one shared H100.", "turning groups about their bonds, with no energies: 3 s on 4 vCPUs (Intel Xeon).", "relaxations with a learned potential, and not DFT, 2 runs (183 to 185 atoms): 34 to 37 s each on one shared H100.", "checks of the proposed structures with the learned potential PET-MAD and D3(BJ), 2 runs (185 atoms): 82 to 641 s each on 8 vCPUs (AMD EPYC).", "r²SCAN+rVV10 relaxation in VASP, with the learned potential PET-MAD choosing the steps, 11 runs (180 to 185 atoms): 506 to 3,408 s each on 32 vCPUs (AMD EPYC, Intel Xeon).", "r²SCAN+rVV10 single point in VASP, after a rough start in RPBE, 13 runs (180 to 185 atoms): 345 to 1,494 s each on 32 vCPUs (AMD EPYC, Intel Xeon).", "r²SCAN+rVV10 relaxation of a molecule in VASP, with the learned potential PET-MAD choosing the steps, 2 runs (2 to 5 atoms): 72 to 191 s each on 8 vCPUs (AMD EPYC).", "r²SCAN+rVV10 single point of a molecule in VASP, after a rough start in RPBE, 2 runs (2 to 5 atoms): 178 to 210 s each on 8 vCPUs (AMD EPYC).", "r²SCAN+rVV10 search for saddles and their ends in VASP, with the learned potential PET-MAD choosing the steps (185 atoms): 59,437 s on 32 vCPUs (AMD EPYC).", "search for the lowest product with the learned potential PET-MAD and D3(BJ) (185 atoms): 874 s on 16 vCPUs (AMD EPYC).", "relaxations with the learned potential PET-MAD and D3(BJ) (183 atoms): 259 s on 16 vCPUs (AMD EPYC).", "rev-vdW-DF2 single point of a molecule in VASP, after a rough start in RPBE, 2 runs (2 to 5 atoms): 35 to 841 s each on 8 vCPUs (AMD EPYC).", "RPBE single point of a molecule in VASP, after a rough start in RPBE, 2 runs (2 to 5 atoms): 27 to 155 s each on 8 vCPUs (AMD EPYC).", "HSE06-D3(BJ) single point of a molecule in VASP, after a rough start in RPBE, 2 runs (2 to 5 atoms): 26 to 67 s each on 8 vCPUs (AMD EPYC).", "rev-vdW-DF2 single point in VASP, after a rough start in RPBE, 4 runs (180 to 185 atoms): 322 to 1,184 s each on 16 vCPUs (AMD EPYC).", "RPBE single point in VASP, after a rough start in RPBE, 4 runs (180 to 185 atoms): 309 to 1,060 s each on 16 vCPUs (AMD EPYC).", "HSE06-D3(BJ) single point in VASP, after a rough start in RPBE, 4 runs (180 to 185 atoms): 549 to 10,048 s each on 32 vCPUs (AMD EPYC, Intel Xeon).", "r²SCAN+rVV10 force constants by finite differences in VASP, 4 runs (180 to 185 atoms): 6,511 to 15,255 s each on 32 vCPUs (AMD EPYC, Intel Xeon).", "r²SCAN+rVV10 force constants by finite differences in VASP, 2 runs (2 to 5 atoms): 184 to 1,065 s each on 8 vCPUs (AMD EPYC, Intel Xeon)."]}